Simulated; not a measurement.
{"formula": "Ti3Ru4Zn", "space_group": "R-3m", "property": "surface energy and work function", "of": {"face": "(1 0 -1 1)", "termination": "half a plane of Zn, with Ru at 0.46 Å beneath it as cut"}, "method": {"name": "r²SCAN on a slab", "program": "dft", "known_error": "In our r²SCAN tests, work functions were 0.2 eV too low on average and up to 0.7 (37 faces of 16 crystals), and five elements' mean surface energies within 21% of measurement; compounds' are untested."}, "notes": ["The surface stress is rough: in our test on one face of a metal, it went from 0.8 to 1.9 N/m with the mesh and the thickness.", "The cut leaves half of one plane on each side, and a face that ends in a whole plane can have very different values.", "The cut breaks 26.1 Ti–Ru (2.59 to 2.69 Å), 16.3 Ru–Ru (3.01 to 3.13 Å), 13.1 Ru–Zn (2.63 to 2.67 Å), 9.8 Ti–Zn (2.98 Å) and 6.5 Ti–Ti (3.11 Å) bonds per nm², for the two new faces together.", "The slab is bare and stoichiometric. A learned potential (PET-OMat) chose its cut and starting positions, from which r²SCAN relaxed it. A reconstruction may have been missed, and no other thickness was tried."], "structure": {"cell": {"a": 4.319, "c": 20.926}, "sites": [["Ti", "3a", 0, 0, 0], ["Ti", "6c", 0, 0, 0.2447], ["Ru", "6c", 0, 0, 0.1216], ["Ru", "6c", 0, 0, 0.3742], ["Zn", "3b", 0, 0, 0.5]], "relaxed_in": "r²SCAN", "starting_structure": "a guess, made by putting other elements into another crystal's structure, and relaxing or resizing it with learned potentials", "slab": {"atoms": 48, "thickness_A": 11.0, "surface_cell": {"a": 4.32, "b": 14.17, "gamma": 90.0}}}, "values": {"surface_energy_J_per_m2": 2.64, "work_function_eV": 4.17, "tensile_surface_stress_averaged_over_directions_N_per_m": 2.2, "outer_atoms_move_out_from_slab_middle_A": {"Zn": -0.09}}, "ground_state": {"method": "r²SCAN", "program": "dft", "energy_above_hull_meV_per_atom": 4, "magnetic_order": "none"}, "notes_on_the_results": {"notes": ["Another cut of this face gives 2.65 J/m², as the mean of its two sides."]}, "run_times": {"this_property": ["The learned potential PET-OMat, first guess at the structure, which DFT may not use (8 atoms): 8 s on 4 vCPUs (AMD EPYC).", "The learned potential PET-OMat, screening and relaxations of candidate slabs, 4 runs (at most 112 atoms): from 34 s (1 face) to 1.9 min (15 faces) on 16 vCPUs, summing to 3.9 min.", "r²SCAN relaxation in a fixed cell, 7 runs (cell with vacuum): from 15 s (16 atoms, 81 k-points, 5 steps) to 77 s (48 atoms, 27 k-points, 5 steps) on 16 vCPUs, summing to 5.5 min.", "r²SCAN single point, 2 runs: 72 s (16 atoms, 169 k-points, cell with vacuum) and 90 s (8 atoms, 1,690 k-points) on 4 vCPUs (Intel Xeon).", "r²SCAN single point, 10 runs: from 24 s (8 atoms, 1,872 k-points) to 2.0 min (16 atoms, 1,040 k-points) on 16 vCPUs, summing to 7.4 min.", "Together these used 4.7 vCPU-hours.", "These runs were for 7 cuts of its faces together."]}}